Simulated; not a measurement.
{"formula": "CsGdHgSe3", "space_group": "Cmcm", "property": "relaxed structure and ground state", "method": {"name": "r²SCAN+rVV10", "program": "dft", "spin_orbit_shift_from": {"band gap": "r²SCAN+rVV10+SOC", "formation energy": "r²SCAN+rVV10+SOC"}, "in_general": "The crystal is relaxed with density functional theory in a plane-wave PAW code, using r²SCAN+rVV10, with spin. That is r²SCAN, a meta-GGA functional, with the nonlocal rVV10 term for dispersion forces. DFT starts from a learned potential's guess (PET-MAD or PET-OMat) where that lies near the starting structure, and from the starting structure too where the guess goes far. A few collinear magnetic orders are tried wherever a moment survives, and the relaxation keeps the starting symmetry unless such an order lowers it. All this is at 0 K, for perfectly ordered crystals, without zero-point energy, spin–orbit coupling or a Hubbard U."}, "values": {"volume_Å3_per_atom": 31.22, "density_g_per_cm3": 6.45, "formation_energy_eV_per_atom": -1.45, "cohesive_energy_eV_per_atom": 3.77, "band_gap_eV": 1.85, "least_direct_gap_eV": 1.85, "formation_energy_with_spin_orbit_eV_per_atom": -1.458, "band_gap_with_spin_orbit_eV": 1.75, "magnetic_order": "antiferromagnetic", "net_spin_moment_μB_per_formula_unit": 0.0, "largest_atomic_spin_moment_μB": 6.99}, "structure": {"cell": {"a": 4.27, "b": 15.812, "c": 11.096}, "sites": [["Cs", "4c", 0, 0.2564, 0.25], ["Gd", "4a", 0, 0, 0], ["Hg", "4c", 0, 0.5479, 0.25], ["Se", "4c", 0, 0.9395, 0.25], ["Se", "8f", 0, 0.3768, 0.5421]], "relaxed_in": "r²SCAN+rVV10", "starting_structure": "a measured one from the Crystallography Open Database", "before_relaxation": {"space_group": "Cmcm", "cell": {"a": 4.276, "b": 15.877, "c": 11.114}, "sites": [["Cs", "4c", 0, 0.2566, 0.25], ["Gd", "4a", 0, 0, 0], ["Hg", "4c", 0, 0.546, 0.25], ["Se", "4c", 0, 0.9392, 0.25], ["Se", "8f", 0, 0.3772, 0.544]]}}, "measured": ["Measured at 153 K: a = 4.276 Å, b = 15.877 Å and c = 11.114 Å (Mitchell et al., Inorganic Chemistry, 2003; COD 4313801). The relaxed volume is 0.7% smaller. In the measured cell, the relaxed fractional coordinates put every atom within 0.03 Å of its measured place."], "notes_on_the_results": {"notes": ["Relaxed CsGdHgSe₃: space group Cmcm, 12 atoms in the primitive cell, 31.22 Å³ per atom, 6.45 g/cm³", "Neighbours: Cs has 8 Se (2 at 3.60, 2 at 3.76 and 4 at 3.78 Å). Gd has 6 Se at 2.93 Å [GdSe₆ octahedron, angles 86 to 94°]. Hg has 4 Se (2 at 2.60 and 2 at 2.74 Å) [HgSe₄ tetrahedron, angles 102 to 125°]. Se1 has 2 Hg at 2.74 Å, 2 Gd at 2.93 Å and 2 Cs at 3.60 Å. Se2 has 1 Hg at 2.60 Å, 2 Gd at 2.93 Å and 3 Cs (1 at 3.76 and 2 at 3.78 Å). The shortest Gd–Hg distance is 3.58 Å and Cs–Hg 3.93 Å.", "Formation energy: −1.450 eV per atom, from bcc Cs (space group Im-3m), ferromagnetic hcp Gd (space group P6_3/mmc), solid Hg (space group R-3m) and trigonal Se (space group P3_121).", "Magnetism: antiferromagnetic, with no net moment. Spins are opposed in all of the Gd–Gd pairs at 4.27 Å and in all at 5.55 Å. The spins form alternating (112) layers, 3.3 Å apart. The pairs that Se bridges at over 140° are Gd–Se–Gd at 5.55 Å (142°), all opposed. The moments within atomic spheres, whose radii are about 0.4 of each atom's shortest bond and so grow with it, are Gd ±6.99 μB.", "This is the lowest state found from nine collinear starts. On the structure relaxed from parallel spins, rougher runs with fewer k-points give the states these energies in meV per Gd, by the share of Gd–Gd pairs that are opposed: this order (all at 4.27 Å, all at 5.55 Å and half at 8.19 Å), −2.0; all at 4.27 Å, half at 5.55 Å and half at 8.19 Å, −1.7; all at 4.27 Å, none at 5.55 Å and half at 8.19 Å, −1.3; none at 4.27 Å, all at 5.55 Å and none at 8.19 Å, −0.9; parallel, 0. With the full k-points, and relaxed only where that promised a gain, this state lies 1.7 meV per Gd below parallel spins. Relaxing this order promised next to no gain, so its structure is the one to which the parallel start relaxed. The list leaves out further states, from −0.9 up.", "Band gap (r²SCAN+rVV10): 1.85 eV, direct. That is in the zone of the magnetic cell, which is twice as large as the crystal's primitive cell and folds its bands.", "Band gap in r²SCAN+rVV10, with spin–orbit coupling: 1.75 eV, against 1.85 eV without it.", "Spin moments in μB with the coupling (and without it, on the same k-mesh), given without their signs, and started from the ground state's own along c: Gd 6.96 (6.98). Orbital moments aren't counted.", "In r²SCAN+rVV10 the coupling lowers the formation energy by 0.008 eV per atom, to −1.458."]}, "run_times": {"this_calculation": ["r²SCAN+rVV10 single point, 11 runs (spin-polarised): from 10 s (12 atoms, 20 k-points, light settings) to 43 s (24 atoms, 10 k-points, light settings) on 4 vCPUs, summing to 3.6 min.", "r²SCAN+rVV10 single point, 6 runs (spin-polarised): from 9 s (24 atoms, 12 k-points, light settings) to 26 s (12 atoms, 144 k-points) on 16 vCPUs, summing to 86 s.", "r²SCAN+rVV10 relaxation (12 atoms, 24 k-points, spin-polarised, 7 steps): 14 s on 16 vCPUs (AMD EPYC).", "r²SCAN+rVV10 single point with band energies, 2 runs (24 atoms, 72 k-points, spin-polarised): 21 s (bands at 5 k-points) and 52 s (bands at 50 k-points) on 16 vCPUs (AMD EPYC).", "r²SCAN+rVV10+SOC single point with band energies (24 atoms, 8 k-points, bands at 12 k-points): 9.6 min on 16 vCPUs (AMD EPYC).", "Together these used 3.6 vCPU-hours."]}}